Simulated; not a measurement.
{"film": "amorphous In–Ga–Mg oxide (In:Ga:Mg = 1:1:1)", "defect": "a proton", "series": "Protons in whole cells of amorphous oxides, from film to film", "method": "Plane-wave PAW DFT in our DFT code, at the one k-point (¼, ¼, ¼) and at the film's own fixed lattice. r²SCAN found the structures, with the middle of a smooth cutoff at 330 eV in the searches and then at 540 eV. HSE06, DD-PBE0 and HISS are single points at those structures, at 510 eV. DD-PBE0 has 1/ε∞ = 0.3 of exact exchange, by the film's calculated ε∞, and HISS is a double range-separated hybrid. An even number of electrons was relaxed without spin, and then tested for a lower magnetic state in r²SCAN, but not in the hybrids. \"HSE06, relaxed\" has each structure converged again in HSE06. The search alone was at the k-point (½, ½, ½). A site is named by the metals about its O in the perfect film. The proton was relaxed from three starts on every O, and from more on the lower ones, with no anneal of the film. The hydride was relaxed in holes throughout the cell, and again about the lowest. A minimum or a hop wasn't kept if its atoms that move over 0.5 Å are 20 or more, and form a chain across the cell, and so join their own images. A glass can relax for good when it's disturbed. So at low or limiting minima the defect was undone and the film relaxed, and any gain of over 0.05 eV was added back there, and at each minimum that is nearer to that film than to the first. That test can miss a gain, so a low site may still owe some of its depth to one. It can also find a gain that a form hadn't taken, which puts that form too high. At −1, H was also searched throughout the cell as a hydroxyl beside two electrons that metals trap, mostly by drawing two metals together as the O between them made way, or by making room for a lone pair on any Sn, Sb or Ge. That search was at (¼, ¼, ¼), and passed over any form whose undoing left the glass itself lower. Each such form has its own correction for images. It had no hops, so how fast it arises is unknown. The table's energies are r²SCAN single points at 540 eV on the search's structures. An O's lowest minimum may also be one that the search for hops came upon, and the low sites were searched hardest. The cell's lowest were relaxed again at 540 eV. A formation energy has the Fermi level at the same method's conduction edge, with the atoms at rest, counts O from ½O₂ and H from ½H₂, and has Kumagai and Oba's correction for a charge's images, as the mean over the cell's converged structures at that charge. The level is the Fermi level at which the lowest forms that were found at the two charges tie, wherever they lie in the cell. It's counted from that edge, so one in the gap is negative. Lengths, charges and harmonic wavenumbers are r²SCAN's. A metal counts as bonded to O and to H within 2.65 and 2.45 Å for In, 2.35 and 2.2 Å for Ga and 2.65 and 2.45 Å for Mg. A bond to O is broken or made if it passes that by 0.15 Å on both sides.", "film's_making": "The film is modelled by 6 cubic and periodic cells of 154 atoms, with no surface and no hydrogen of their own. They're fully oxidised (In at +3, Ga at +3, Mg at +2), so no cation dopes them, and they have no carriers. A learned potential cooled each from a melt, at 30 K/ps from 1,900 to 700 K, at no pressure. Its cations began mixed at random, and cells so small can't show whether they would separate. r²SCAN relaxed the cells to zero pressure, though a cube keeps a shear stress, mostly of 1 to 2 GPa, and aged them: it put a vacancy (neutral, and +2) or a proton at each O, or a hydride beside each metal atom, relaxed, undid that and relaxed again, and kept forms that were over 0.04 eV lower with no O–O or metal–metal bond. A wider search can still find lower ones. A sputtered or ALD film isn't made so, and its structure may differ.", "known_errors": "The following tests are of the same methods in amorphous In–Ga–Zn oxides, and not in this film. In six cells of different compositions, r²SCAN's search for the proton went on with more starts at every O and about 70% more hops, which lowered the lowest site in one, by 0.06 eV. An anneal by a learned potential, of 32 ps at up to 900 K, then led to a deeper site in two, by 0.12 and 0.18 eV (9 and 15% of the long-range barrier), or in all six, by up to 0.5, if changes that span the cell count. None of those cells was of lowered density. Some of a site's depth in a hybrid may be a gain of the film's that r²SCAN lacks. The remaining tests were of defects at single sites in such films. Forms in five compositions were relaxed again in cells eight times as large, in r²SCAN at the lower cutoff and with no new search. Some bare vacancies then gave their electrons to the band, and fell by 0.4 to 1.5 eV (30% of r²SCAN's gap or more), so the small cell can hold forms that a film wouldn't. They were all three neutral ones whose filled level lay within 0.3 eV of the conduction edge, three of 13 from there to 0.7, and seven of nine at +1 within 0.6, but none of 13 deeper forms. With electrons kept at the defect, 39 levels moved by 0.05 eV (root mean square; 4% of that gap), and 81 formation energies by 0.06, but 20 others, in which more than five atoms move over 0.5 Å, by 0.18 (15%). At the same structures, 16 r²SCAN levels differed in VASP by 0.04 eV, and 40 formation energies by 0.07 (root mean squares; 3 and 5% of the gap). From each method's conduction edge, 29 levels lay on average 0.57 eV higher in r²SCAN than in the RPA with G₀W₀'s edge, and 0.40 higher in HSE06 (19 and 14% of G₀W₀'s gap). DD-PBE0's and HISS's differed from the RPA's by 2 and 5% of it (root mean squares), though their gaps are 17% wider. Those tests were made before the hydroxyl was searched at −1. With about twice the starts its energy stayed within 0.05 eV at 17 of 24 sites, fell at six, by up to 0.3 eV (about 25% of r²SCAN's gap), and rose at one, by 0.4. A site then also starts from the whole cell's other minima, which lowered about one in eight, by a median of 0.3 eV and up to 1.2. Others may be missed by as much. In cells eight times as large, 20 forms with two electrons trapped beside one H were relaxed again too. Five of the nine whose filled level lay over r²SCAN's conduction edge or within 0.3 eV of it gave them to the band, but none of 11 deeper ones. With their electrons kept, their levels moved by 0.05 eV (root mean square; 3% of r²SCAN's gap). With the hydroxyl, 13 r²SCAN levels differed in VASP by 0.02 eV (2% of the gap), and 11 lay on average 0.57 eV over the RPA's, HSE06's 0.36 over, DD-PBE0's 0.04 under and HISS's 0.06 over (19, 12, 1 and 2% of G₀W₀'s gap). The correction for images puts its whole charge at the H, which by a model of two point charges lowers its level by about 0.02 eV.", "lab_check": "Nothing that this method gives for defects in this film has been checked against measurements. Against six measured amorphous oxides with Sn or Mg, HSE06's gaps were on average 31% too narrow, and HISS's and DD-PBE0's 12 and 15% off (root mean squares). What follows is of the same method in oxides of In, Ga and Zn alone. We found no measured thermodynamic level or formation energy of this defect in an amorphous film, so those and their trends with composition are unchecked. r²SCAN and HSE06 make H a shallow donor in crystalline ZnO, In₂O₃ and β-Ga₂O₃, as H or muonium is observed to be, while DD-PBE0 and HISS put its (+1/−1) level 0.3 eV under β-Ga₂O₃'s conduction edge. In dense amorphous InGaZnO₄ each method makes the lowest H⁺ stabler than the lowest H⁻ up to the conduction edge, in all eight cells, and in HSE06 no neutral atom was stable at any of 58 sites, as measured carriers and muons imply. A hydroxyl beside two trapped electrons, which was searched after that check, is stabler than the cell's lowest H⁺ at the edge in one of them in DD-PBE0 and HISS, and in none in r²SCAN or HSE06. With no bar set, H⁻'s filled level there (at the 50 or so sites where it stood out from the valence band) was on average 27% shallower in HSE06 than a measured state that grows with H but may be OH's, and 3 to 6% deeper in HISS and DD-PBE0. Five of hydrogen's harmonic wavenumbers in crystalline ZnO and In₂O₃ were 5.3% from measured ones in r²SCAN (root mean square, with the stretches' anharmonicity taken out), which just misses our bar of 5%. HSE06's gap of amorphous InGaZnO₄ is 21% under measured ones, and DD-PBE0's and HISS's are 8 to 9% over.", "cell": {"name": "cell 6", "atoms": "In22 Ga22 Mg22 O88", "side_Å": 12.42, "film's_density_g/cm³": 5.2, "defects_per_cm³": "5e+20"}, "table_in_r²SCAN": {"columns": "the O and its metals; and at its lowest minimum, H's distances to that O and to the next in Å, the furthest move of an atom of the film in Å, and the energy. Energies are in eV, over the table's lowest.", "rows": ["66 InGaMg 1.006 1.76 0.6 1.65", "67 InGa2 0.984 1.90 0.3 1.08", "68 InGa2Mg 0.981 1.66 0.7 0.71", "69 In2GaMg 1.009 1.59 1.3 1.44", "70 InGaMg 0.976 2.37 0.5 1.20", "71 InGa2 0.983 1.84 1.0 0.84", "72 In3Mg 0.984 1.92 0.4 0.50", "73 InGaMg2 0.970 2.44 0.3 0.99", "74 In2Mg2 0.968 2.50 0.8 0.74", "76 In2Mg2 0.974 1.83 0.5 0.87", "77 In2GaMg 0.986 1.92 0.6 1.41", "78 Ga2Mg 0.974 1.91 1.0 0.70", "79 In2Ga 0.989 1.83 0.8 0.62", "80 InGaMg 0.992 1.91 0.3 0.91", "81 In2Mg2 0.999 1.67 0.4 1.09", "82 In3Mg 1.060 1.59 0.6 1.36", "83 InMg2 0.997 1.67 0.4 0.00", "84 Ga2Mg 1.017 1.62 0.3 0.93", "85 InGaMg2 0.985 1.80 1.3 0.33", "86 InGa2Mg 1.011 1.52 0.9 1.29", "87 InGa2Mg 0.997 1.72 0.6 0.89", "89 In3Mg 0.980 2.17 1.1 0.93", "90 In3Mg 0.978 2.00 1.2 0.57", "91 Ga2Mg3 0.993 1.78 0.8 1.80", "92 InGaMg2 0.971 2.43 0.6 0.80", "93 InGa2Mg 0.984 1.84 0.9 1.60", "95 GaMg3 0.971 2.32 0.6 1.05", "96 Ga2Mg 1.011 1.62 1.1 0.66", "97 InGaMg2 1.025 1.51 0.6 1.13", "98 In2GaMg 1.024 1.59 0.7 0.16", "99 Ga2Mg2 0.997 1.63 1.3 1.24", "100 In2Ga 0.982 1.96 0.2 1.28", "101 In2Ga 1.041 1.55 0.9 0.85", "102 In2Mg2 1.012 1.64 0.9 0.72", "103 In2GaMg 1.034 1.53 0.8 1.04", "104 In2GaMg 0.987 1.92 0.6 1.88", "105 In3Mg 0.989 1.78 1.2 0.22", "106 InGa2 0.999 1.89 0.6 1.18", "107 InGaMg2 0.968 2.29 0.8 0.29", "108 Ga2Mg 0.976 2.76 0.3 1.26", "109 InGa2Mg 1.035 1.53 0.6 0.82", "110 InGaMg 1.005 1.80 0.9 0.88", "111 In2Ga 0.984 1.88 0.3 0.98", "112 InGa2 0.989 1.71 1.2 0.67", "113 In3Mg 1.013 1.52 0.5 0.42", "114 InGa2Mg 1.013 1.65 0.5 1.31", "115 Ga3Mg 0.995 1.82 0.9 1.05", "116 In4 0.999 1.73 0.9 0.74", "117 In2GaMg 1.000 1.69 0.9 0.79", "118 In2GaMg 0.980 1.94 1.0 1.76", "120 InGaMg 0.997 1.65 1.3 0.32", "121 InGa2 0.976 2.21 0.8 0.65", "122 InGaMg 0.985 1.64 0.7 0.49", "123 InGaMg2 0.990 1.70 0.6 1.36", "124 In2GaMg 1.026 1.61 0.5 1.37", "125 InGaMg 1.025 1.51 0.3 0.20", "126 InGaMg2 0.984 1.90 1.1 0.61", "127 InGa2Mg 1.003 1.63 0.6 1.09", "128 In2GaMg2 0.978 2.04 0.3 0.99", "129 InGaMg2 0.981 1.82 0.8 0.34", "130 GaMg2 0.990 1.69 1.1 0.74", "131 In2GaMg 1.033 1.52 0.7 1.28", "132 In2GaMg 0.979 1.77 0.3 1.10", "133 In2Ga2 0.980 1.82 0.6 1.41", "134 InGa2Mg 1.014 1.51 0.9 1.50", "135 Ga2Mg 0.991 1.98 0.4 1.00", "136 In2GaMg 0.987 1.70 0.4 0.91", "137 InGaMg2 0.993 1.82 0.5 1.02", "138 In2GaMg 0.996 1.87 1.0 1.48", "139 InGa3 0.971 2.08 0.7 1.04", "140 In2Mg 0.975 2.18 0.3 0.71", "141 In2Mg2 1.001 1.73 1.6 0.82", "142 InGaMg2 0.975 1.89 0.8 0.45", "143 InGaMg2 1.006 1.66 0.7 0.94", "145 In3Mg 0.979 1.88 1.4 0.78", "146 InGa2Mg 0.984 1.84 0.3 0.72", "147 In2Mg2 0.993 1.78 1.2 0.91", "148 GaMg3 1.023 1.57 0.8 0.53", "149 In2Mg 0.977 1.94 0.2 0.35", "150 In2GaMg 0.989 1.90 0.4 1.45", "151 Ga2Mg 0.979 1.67 1.1 0.34", "152 In2Mg2 0.970 2.32 0.4 0.72", "153 InGaMg 1.020 1.59 0.8 0.78"], "mean_eV": 0.92, "standard_deviation_eV": 0.4, "mean_by_metals_eV": {"In3Mg": "0.68 at 7 sites", "InGaMg2": "0.75 at 11 sites", "InGaMg": "0.81 at 8 sites", "Ga2Mg": "0.82 at 6 sites", "In2Mg2": "0.84 at 7 sites", "InGa2": "0.88 at 5 sites", "In2Ga": "0.93 at 4 sites", "InGa2Mg": "1.10 at 9 sites", "In2GaMg": "1.24 at 13 sites"}}, "O_on_which_no_minimum_was_kept": {"Ga2Mg": 1, "Ga2Mg2": 1, "In2Mg2": 1, "InMg2": 1, "InGa2Mg": 1}, "cell's_gap_eV": {"r²SCAN": 1.78, "HSE06": 2.81, "DD-PBE0": 3.99, "HISS": 3.75, "HSE06, relaxed": 2.9}, "lowest_at_charge_+1": [{"site": "O 83 (InMg2)", "its_metals_in_the_perfect_film_(and_how_many_O_each_has)": "Mg at 1.93 Å (5 O), Mg at 1.93 Å (4 O), In at 2.00 Å (5 O)", "hydrogen_is": "a hydroxyl", "hydrogen": [{"nearest_O_Å": 0.997, "next_O_Å": 1.67, "between_those_O_Å": 2.66, "nearest_O's_metals": "Mg at 2.08 Å (5 O), Mg at 2.09 Å (4 O), In at 2.10 Å (6 O)", "Bader_charge_e": 0.61}], "H's_wavenumbers_cm⁻¹": [3086, 1204, 1052], "film's_change": {"furthest_move": "Mg by 0.41 Å", "bonds_broken": "1 Mg–O"}, "atoms_within_3.5_Å_xyz": "H 0.00 0.00 0.00; O 0.06 0.96 -0.27; O 0.03 -1.51 0.71; Ga 0.07 -0.59 2.31; Mg 2.12 1.18 -0.03; In -1.41 1.00 -1.77; O 1.59 0.43 1.87; Mg -1.00 1.96 1.22; O -2.30 -0.89 -1.09; Ga 1.72 -2.10 0.28; O -1.43 0.41 2.31; O 2.82 -0.75 -0.42; Mg -1.15 -2.93 0.09; O -2.24 2.68 -0.13", "formation_energy_eV": {"r²SCAN": -0.84, "HSE06": -0.65, "DD-PBE0": -0.17, "HISS": -0.32, "HSE06, relaxed": -0.61}}, {"site": "O 83 (InMg2)", "its_metals_in_the_perfect_film_(and_how_many_O_each_has)": "Mg at 1.93 Å (5 O), Mg at 1.93 Å (4 O), In at 2.00 Å (5 O)", "hydrogen_is": "a hydroxyl", "hydrogen": [{"nearest_O_Å": 0.999, "next_O_Å": 1.69, "between_those_O_Å": 2.64, "nearest_O's_metals": "Mg at 2.05 Å (4 O), Mg at 2.06 Å (5 O), In at 2.16 Å (5 O)", "Bader_charge_e": 0.62}], "H's_wavenumbers_cm⁻¹": [3075, 1219, 907], "film's_change": {"furthest_move": "In by 0.47 Å", "bonds_broken": "1 In–O"}, "atoms_within_3.5_Å_xyz": "H 0.00 0.00 0.00; O -0.11 -0.66 0.74; O -0.20 0.64 -1.55; In -1.85 -1.36 -0.34; Mg 1.86 -0.96 1.26; Mg -1.15 -0.09 2.41; O 2.43 -0.83 -0.87; O 0.01 2.70 0.80; Mg 0.07 2.66 -1.22; O -2.61 0.52 1.22; In 1.73 0.35 -2.38; Ga -1.87 0.87 -2.39; O 2.74 0.80 1.62; In -2.13 2.48 0.81; O -3.08 -0.13 -1.38; O -1.19 -2.44 -2.08", "formation_energy_eV": {"r²SCAN": -0.74, "HSE06": -0.55, "DD-PBE0": -0.07, "HISS": -0.21, "HSE06, relaxed": -0.52}}, {"site": "O 83 (InMg2)", "its_metals_in_the_perfect_film_(and_how_many_O_each_has)": "Mg at 1.93 Å (5 O), Mg at 1.93 Å (4 O), In at 2.00 Å (5 O)", "hydrogen_is": "a hydroxyl", "hydrogen": [{"nearest_O_Å": 0.993, "next_O_Å": 1.75, "between_those_O_Å": 2.67, "nearest_O's_metals": "Mg at 2.05 Å (5 O), Mg at 2.08 Å (4 O), In at 2.16 Å (5 O)", "Bader_charge_e": 0.61}], "H's_wavenumbers_cm⁻¹": [3193, 1197, 860], "film's_change": {"furthest_move": "O by 0.33 Å"}, "atoms_within_3.5_Å_xyz": "H 0.00 0.00 0.00; O -0.11 -0.69 0.70; O -0.20 0.61 -1.62; In -1.82 -1.36 -0.44; Mg 1.86 -0.99 1.19; Mg -1.21 -0.13 2.38; O 2.42 -0.86 -0.94; O 0.02 2.68 0.72; O -2.60 0.49 1.12; Mg 0.07 2.64 -1.30; In 1.72 0.31 -2.45; Ga -1.86 0.86 -2.48; O 2.75 0.77 1.54; In -2.12 2.46 0.74; O -3.07 -0.15 -1.47; In 1.43 2.16 2.25; O -0.03 1.13 3.26; O -1.17 -2.45 -2.18", "formation_energy_eV": {"r²SCAN": -0.74, "HSE06": -0.56, "DD-PBE0": -0.08, "HISS": -0.22, "HSE06, relaxed": -0.53}}], "lowest_H⁻_at_charge_−1,_from_154_starts": [{"hydrogen_is": "H on metal", "hydrogen": [{"nearest_O_Å": 2.452, "its_metals": "In at 1.74 Å (4 O), Mg at 2.02 Å (5 O)", "Bader_charge_e": -0.48}], "H's_wavenumbers_cm⁻¹": [1863, 570, 452], "film's_change": {"furthest_move": "O by 0.98 Å", "move_over_0.5_Å": "3 O, 1 Mg and 1 In", "bonds_broken": "3 In–O and 1 Mg–O", "bonds_made": "2 In–O and 1 Mg–O"}, "atoms_within_3.5_Å_xyz": "H 0.00 0.00 0.00; In 0.14 -1.74 0.01; Mg -0.67 1.90 0.13; O 1.38 1.77 -0.99; O 0.58 1.93 1.71; O -0.54 -1.58 -2.19; O 0.78 -1.80 2.16; O -1.73 -2.35 0.68; O -1.94 1.85 -1.38; O -2.38 1.35 1.32; In 2.88 0.32 -1.22; O 3.07 -0.53 0.61; Mg 2.41 0.76 2.10; In -2.95 -0.88 1.35", "formation_energy_eV": {"r²SCAN": 0.49, "HSE06": 0.29, "DD-PBE0": -0.26, "HISS": -0.18, "HSE06, relaxed": 0.24}}, {"hydrogen_is": "H on metal", "hydrogen": [{"nearest_O_Å": 2.572, "its_metals": "In at 1.81 Å (5 O), Mg at 1.92 Å (5 O)", "Bader_charge_e": -0.56}], "H's_wavenumbers_cm⁻¹": [1743, 713, 583], "film's_change": {"furthest_move": "Mg by 0.81 Å", "move_over_0.5_Å": "1 Mg", "bonds_broken": "1 Mg–O", "bonds_made": "1 Mg–O"}, "atoms_within_3.5_Å_xyz": "H 0.00 0.00 0.00; In 0.88 -1.56 -0.30; Mg -0.21 1.89 -0.20; In -2.25 -0.84 0.82; O -1.91 1.45 0.92; O 1.12 1.99 1.25; O -1.03 -2.38 0.26; O 0.45 -1.11 -2.38; O 1.42 -1.76 1.81; O -1.38 1.84 -1.78; O 1.84 1.77 -1.53; O -1.40 -0.31 2.78; O 3.19 -0.55 -0.01; Ga 0.09 -1.37 2.98; In -0.60 0.63 -3.27; Mg 2.88 0.79 1.60", "formation_energy_eV": {"r²SCAN": 0.62, "HSE06": 0.47, "DD-PBE0": -0.05, "HISS": 0.09, "HSE06, relaxed": 0.43}}], "level_(+1/−1)_with_H⁻_alone_at_−1,_from_the_conduction_edge_eV": {"r²SCAN": 0.66, "HSE06": 0.47, "DD-PBE0": -0.04, "HISS": 0.07, "HSE06, relaxed": 0.43}, "methods_agree_on_its_sign": false, "lowest_hydroxyls_beside_two_trapped_electrons_at_charge_−1,_from_217_starts": [{"hydrogen_is": "a hydroxyl", "hydrogen": [{"nearest_O_Å": 0.969, "next_O_Å": 2.4, "between_those_O_Å": 2.98, "nearest_O's_metals": "Mg at 2.04 Å (5 O), In at 2.17 Å (6 O)", "Bader_charge_e": 0.53}], "trapped_electrons": {"of_the_highest_filled_level": "In with 3 O has 21% (and gains 0.76 e), In with 3 O has 14% (and gains 0.42 e)", "closest_of_those_metals": "In–In at 2.68 Å, against 3.47 in the perfect film"}, "H's_wavenumbers_cm⁻¹": [3651, 907, 490], "film's_change": {"furthest_move": "O by 1.25 Å", "move_over_0.5_Å": "6 O and 3 In", "bonds_broken": "6 In–O and 3 Mg–O", "bonds_made": "3 In–O and 1 Mg–O"}, "atoms_within_3.5_Å_xyz": "H 0.00 0.00 0.00; O -0.47 0.81 -0.24; O 0.34 -1.65 -1.71; In -0.30 0.46 -2.37; Mg 0.00 2.14 1.24; In 1.28 -2.07 1.09; O 2.51 1.47 -0.05; O -1.48 1.14 2.32; O -0.64 -2.55 1.65; In -1.95 -1.09 2.29; In 3.18 -0.46 0.07; O -2.07 -0.61 -2.53; O 1.71 0.78 -2.82; O 1.50 1.67 2.64", "formation_energy_eV": {"r²SCAN": -0.34, "HSE06": -0.73, "DD-PBE0": -1.27, "HISS": -1.18, "HSE06, relaxed": -0.81}, "notes": ["The film doesn't go back once this form is undone, but in r²SCAN stays 0.41 eV over where it began, which could hide a gain of its own."]}, {"hydrogen_is": "a hydroxyl", "hydrogen": [{"nearest_O_Å": 0.991, "next_O_Å": 1.66, "between_those_O_Å": 2.64, "nearest_O's_metals": "Mg at 1.94 Å (4 O), Mg at 1.98 Å (5 O)", "Bader_charge_e": 0.61}], "trapped_electrons": {"of_the_highest_filled_level": "In with 3 O has 19% (and gains 0.79 e), In with 4 O has 13% (and gains 0.41 e)", "closest_of_those_metals": "In–In at 2.79 Å, against 3.24 in the perfect film"}, "H's_wavenumbers_cm⁻¹": [3170, 1110, 841], "film's_change": {"furthest_move": "O by 1.64 Å", "move_over_0.5_Å": "2 O and 2 In", "bonds_broken": "5 In–O", "bonds_made": "1 In–O and 1 Mg–O"}, "atoms_within_3.5_Å_xyz": "H 0.00 0.00 0.00; O -0.81 -0.09 0.56; O 1.21 0.40 -1.06; Mg -0.25 1.16 1.93; Mg -0.39 0.77 -2.23; Mg -2.30 -1.01 -0.38; O 1.63 1.25 1.62; In 2.67 -0.66 -0.05; O -1.12 -2.53 -0.90; O 1.63 -2.56 0.58; O -2.39 0.08 -2.00; In -0.30 -2.85 1.40; O -1.26 2.61 -1.61; O 0.12 -0.86 -3.24; Ga 2.33 1.51 -2.05", "formation_energy_eV": {"r²SCAN": 0.02, "HSE06": -0.31, "DD-PBE0": -0.81, "HISS": -0.64, "HSE06, relaxed": -0.34}}], "that_level_with_the_lower_of_H⁻_and_a_hydroxyl_beside_two_trapped_electrons_eV": {"r²SCAN": 0.25, "HSE06": -0.04, "DD-PBE0": -0.55, "HISS": -0.43, "HSE06, relaxed": -0.1}, "methods_agree_on_that_one's_sign": false, "notes": ["The defect was undone at 65 minima of charge +1, and the film gained under 0.05 eV at each."], "run_times": ["rough r²SCAN relaxations of a search, in our DFT code, 131 runs (154 to 155 atoms): 64 to 1,490 s each on 4 vCPUs (AMD EPYC, Intel Xeon).", "r²SCAN single points at the search's sites, with the search for lower states, in our DFT code, 3 runs (155 atoms): 43 to 150 s each on one H100.", "r²SCAN single points at the search's sites, with the search for lower states, in our DFT code (155 atoms): 2,924 s on 8 vCPUs (Intel Xeon).", "r²SCAN relaxation and single point, in our DFT code, 13 runs (154 to 155 atoms): 177 to 540 s each on 8 vCPUs (AMD EPYC, Intel Xeon).", "single points in HSE06, DD-PBE0, HISS, with the search for lower states, in our DFT code, 23 runs (154 to 155 atoms): 37 to 83 s each on one H100.", "HSE06 relaxation and single point, in our DFT code, 12 runs (154 to 155 atoms): 22 to 32 s each on one H100.", "single points in r²SCAN, HSE06, DD-PBE0, HISS, with the search for lower states, in our DFT code (154 atoms): 106 s on one H100.", "single points in HSE06, with the search for lower states, in our DFT code (154 atoms): 34 s on one H100.", "the whole cell's rough r²SCAN force constants, by finite differences, in our DFT code, 17 runs (155 atoms): 122 to 228 s each on one H100.", "r²SCAN saddle search and single point, in our DFT code, 11 runs (155 atoms): 153 to 521 s each on 8 vCPUs (AMD EPYC, Intel Xeon).", "HSE06 saddle search and single point, in our DFT code, 11 runs (155 atoms): 27 to 47 s each on one H100.", "the whole cell's rough r²SCAN force constants, by finite differences, in our DFT code (155 atoms): 2,073 s on 16 vCPUs (Intel Xeon).", "the molecule H₂ in each method, in our DFT code (2 atoms): 104 s on 8 vCPUs (AMD EPYC).", "r²SCAN force constants by finite differences, in our DFT code, 11 runs (155 atoms): 134 to 508 s each on 8 vCPUs (AMD EPYC, Intel Xeon)."]}